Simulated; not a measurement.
{"formula": "Ba3GeO4", "space_group": "Pmn2_1", "property": "orbital make-up of the electronic states", "method": {"name": "r²SCAN, with Löwdin's projections of the states", "program": "our DFT code", "known_error": "In our tests on 61 crystals, our DFT code and VASP agreed within 0.05 eV on a centre and 1 point on a share nine times in ten, but another choice of orbitals often changes a share by 10 to 60% of itself, and typically moves a centre by 0.1 eV, or by 0.3 for an early metal's d and 0.7 for a metal's p."}, "notes": ["Our DFT code projects the states on free atoms' orbitals, made orthogonal by Löwdin's method, and our own script averages over energy, so counts and shares are approximate.", "A shell's centre is the mean energy of the middle 80% of its filled states, over all its element's atoms, and its marks are the means around their 10% and 90% points. Its count includes its share of the bonds, so a formally empty shell has one too.", "What a shell has below the lowest energy that is counted, as in the 2s bands of N, O and F, is left out, so its count can be short.", "Energies are from the valence-band top, and states are counted down to −12 eV, or −17 for Ba 5p and Ge 4s. A shell may have gaps between its marks, so its centre is a mean and needn't be a level. Weight in a distant band can pull a mark far out, and the centre too.", "The shares of the highest filled and the lowest empty state are means over any states that are degenerate with them. Those within 0.3 eV can differ, since a flatter band nearby can outweigh that state.", "The rest of the states lies in shells that aren't named, such as most elements' outer s, or in no orbital, as between the atoms. Most metals' empty p shells aren't projected on, so their neighbours' counts and shares take in part of that weight.", "The empty d shell of Ba is projected on for the shares, and not for the counts.", "The d shell of Ba is wide enough to take in part of the neighbours' states, so its weight in the filled states can be too high.", "These states are calculated without spin–orbit coupling, which would split Ba 5p.", "The remaining notes are on the crystal's structure and ground state.", "The gap in r²SCAN is typically 20 to 30% too narrow, by our tests."], "structure": {"cell": {"a": 11.171, "b": 5.403, "c": 5.411}, "sites": [["Ba", "2a", 0, 0.2522, 0], ["Ba", "4b", 0.2497, 0.2504, 0.5035], ["Ge", "2a", 0, 0.7278, 0.5251], ["O", "2a", 0, 0.3963, 0.4919], ["O", "2a", 0, 0.7602, 0.8564], ["O", "4b", 0.2301, 0.2546, 0.0121]], "relaxed_in": "r²SCAN", "starting_structure": "a calculated one from the Alexandria database"}, "values": {"filled_shells": {"Ba 5p": {"electrons_per_atom": 5.9, "centre_eV": -11.54, "lower_mark_eV": -12.1, "upper_mark_eV": -10.9}, "Ge 4s": {"electrons_per_atom": 1.4, "centre_eV": -5.39, "lower_mark_eV": -7.1, "upper_mark_eV": -0.5}, "Ge 4p": {"electrons_per_atom": 1.5, "centre_eV": -2.79, "lower_mark_eV": -3.9, "upper_mark_eV": -0.5}, "O 2p": {"electrons_per_atom": 5.3, "centre_eV": -1.97, "lower_mark_eV": -4.4, "upper_mark_eV": -0.7}}, "shares_within_0.3_eV_of_the_valence_band_top_percent": {"O 2p": 62, "Ge 4p": 15, "Ge 4s": 13, "Ba 5d": 5, "the rest": 5}, "shares_within_0.3_eV_of_the_conduction_band_bottom_percent": {"Ba 5d": 39, "Ge 4p": 35, "O 2p": 19, "the rest": 7}, "shares_of_the_highest_filled_state_percent": {"O 2p": 59, "Ge 4p": 19, "Ge 4s": 15, "Ba 5d": 4, "the rest": 4}, "shares_of_the_lowest_empty_state_percent": {"Ge 4p": 48, "Ba 5d": 27, "O 2p": 17, "the rest": 8}}, "ground_state": {"method": "r²SCAN", "program": "our DFT code", "energy_above_hull_meV_per_atom": 127, "magnetic_order": "none"}, "notes_on_the_results": {"notes": ["The highest energy at which Ba 5p holds most of the states is −10.99 eV, and the next band begins 3.85 eV above that."]}, "run_times": {"this_property": ["Our DFT code, r²SCAN single point with density of states, 2 runs (16 atoms, 75 k-points, 500-point k-mesh for the density of states): 36 to 40 s each on 16 vCPUs (AMD EPYC).", "Of these, the runs added for the analysis of the shells (methods run: r²SCAN) used 9.6 vCPU-minutes.", "Of these, the runs added for the analysis of the band edges (methods run: r²SCAN) used 11 vCPU-minutes.", "A calculation may also rest on runs that weren't added for it."]}}